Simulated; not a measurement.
{"formula": "CCl3F", "space_group": "Pbca", "property": "band gap", "method": {"name": "HSE06, without phonons or spin–orbit coupling, but for the values that name the coupling", "program": "dft", "known_error": "In our tests on crystals of molecules or rare-gas atoms, HSE06's gap was 2 to 4.6 eV narrower than our G₀W₀'s and 3.8 narrower than one measured band gap, though 0.3 above one edge of absorption."}, "notes": ["HSE06's band edges were sought on its k-mesh, at points where the ground state's bands lie at or near their edges, and where its own levels pointed to a narrower gap. So a place that symmetry doesn't fix is usually taken from those bands, and is only rough.", "Coordinates of k are in the reciprocal axes of the conventional cell."], "values": {"band_gap_eV": 6.33, "gap_type": "direct", "valence_top_at": "near k = (0.4, 0, 0)", "conduction_bottom_at": "near k = (0.4, 0, 0)", "least_direct_gap_eV": 6.33, "band_gap_with_spin_orbit_eV": 6.33}, "structure": {"cell": {"a": 5.91, "b": 9.607, "c": 14.97}, "sites": [["C", "8c", 0.1069, 0.0838, 0.1436], ["Cl", "8c", 0.0274, 0.0754, 0.8307], ["Cl", "8c", 0.0624, 0.6842, 0.4298], ["Cl", "8c", 0.1241, 0.5542, 0.0957], ["F", "8c", 0.1353, 0.156, 0.2194]], "relaxed_in": "r²SCAN+rVV10", "starting_structure": "a calculated one from the Materials Project"}, "ground_state": {"method": "r²SCAN+rVV10", "program": "dft", "energy_above_hull_meV_per_atom": 20, "band_gap_eV": 5.07, "magnetic_order": "none"}, "notes_on_the_results": {"notes": ["The valence bands are as high at the zone-boundary point k = (0.5, 0, 0), to within 0.01 eV.", "Spin–orbit coupling doesn't change the gap in r²SCAN on this structure, and so is taken not to change HSE06's."]}, "run_times": {"this_property": ["HSE06 single point with band energies (40 atoms, 8 k-points, bands at 5 k-points): 42 s on 32 vCPUs (Intel Xeon).", "r²SCAN single point (40 atoms, 12 k-points): 29 s on 4 vCPUs (Intel Xeon).", "r²SCAN single point (40 atoms, 48 k-points): 17 s on 16 vCPUs (Intel Xeon).", "r²SCAN single point with band energies, 2 runs (40 atoms, 12 k-points): 11 s (bands at 40 k-points) and 14 s (bands at 14 k-points) on 16 vCPUs.", "r²SCAN+SOC single point with band energies (40 atoms, 12 k-points, with a search for the band edges over many further k-points): 15 s on 16 vCPUs (AMD EPYC).", "Together these used 40 vCPU-minutes.", "Of these, the runs added for a study of the band edges with spin–orbit coupling (methods run: r²SCAN, r²SCAN+SOC) used 17 vCPU-minutes.", "A calculation may also rest on runs that weren't added for it."]}}